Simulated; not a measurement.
{"material": "amorphous SiO₂/largely crystalline HfO₂ with an oxide layer of 75% Rb and 25% Ge", "family": "dipole layers between amorphous silica and largely crystalline hafnia", "design": {"dopant": "Rb", "codopant": "Ge", "share": 25}, "added_cations_1e14_per_cm2": {"Ge": 1.81, "Rb": 5.44}, "method": "Learned potentials made this structure. NEP89 quenched the two films, and PET-MAD relaxed them, and then, with every mass set to 25 u, melted the middle of the stack at 5000 K, held it at 3200 K for 4.5 ps, cooled it to 1400 K in 9 ps and then to 100 K, and relaxed it. r²SCAN at 500 eV (PAW, Γ point, dipole correction) then relaxed it for up to 12 steps, towards 0.12 eV/Å. Atoms tagged 0 stayed where the potentials put them, and those tagged 2 moved as one body. The undoped stacks' and crystalline oxides' values were calculated beforehand in the DFT code, with the same PAW files. A threshold shift is the vacuum step of a blank, which is the same stack with a layer of HfO₂, less this stack's.", "check_against_measurements": "This method missed its check: for six elements, differences between mean shifts were 0.32 V off, where 0.25 was allowed and predicting no change gives 0.44. That supports a large change's direction, and not its size. The other quantities are unchecked. No measured shift was compared for Ge. No measured shift was compared for Rb.", "limits": "There is no silicon channel, gate metal or fixed charge, and the layer was put at the interface by hand. The potentials have no explicit long-range electrostatics. PET-MAD's energies favour large dipoles more than r²SCAN's do, so it probably exaggerates differences between layers. The slab's free faces can set its gap. The melt's height is fixed by an assumed volume for each oxide, which the added thickness mostly repeats.", "note": "This is one small glass. Its step scatters from glass to glass by 0.6 to 1.2 V, depending on the layer, so only the mean of many is a prediction. A state's shares are as the DFT code divides it among the atoms, and another division would give other shares.", "zero_of_the_shifts": "The blank only adds HfO₂ to HfO₂, which should shift nothing, yet its vacuum step lies 0.26 ± 0.05 V from that of the stack with no layer, for an unknown cause. So the zero of these shifts is unsure by about that much, and those from the blank were mostly more negative than the measured ones.", "threshold_shift_of_all_cells_V": {"mean": -1.638, "standard_error": 0.102, "cells": 123, "mean_from_the_stack_with_no_layer": -1.373}, "r2SCAN": {"vacuum_step_hafnia_less_silica_eV": 0.648, "slab_gap_eV": 2.796, "highest_filled_state_shares": {"Si": 0.0, "O": 0.95, "Hf": 0.05, "Ge": 0.0, "Rb": 0.0}, "lowest_empty_state_shares": {"Si": 0.2, "O": 0.62, "Hf": 0.01, "Ge": 0.0, "Rb": 0.16}, "threshold_shift_V": -2.174, "largest_force_left_eV_per_angstrom": 0.103, "dopants": {"Ge": {"effective_coordination_number": 3.96, "oxygen_bond_angstrom": 1.767, "share_of_its_oxygens_on_Si": 0.0, "share_of_its_oxygens_on_Hf": 0.88}, "Rb": {"effective_coordination_number": 4.76, "oxygen_bond_angstrom": 2.915, "share_of_its_oxygens_on_Si": 0.4, "share_of_its_oxygens_on_Hf": 0.56}}, "Si_O_Si_bridges": 48, "oxygens_on_one_Si": 1, "O_O_bonds": 0}, "structure_from_the_learned_potentials": {"cell_angstrom": [10.5, 10.5, 30.0], "elements": "Si Si O O Si O Si O Si Si O O O O O O Si O O Si O O Si O O O O O Si O O O O Si O O Si Si O O Si O Si Si O O Si Si O O O O O O Si O O O O O O O Si O O Si O Si Si O O Si O O O Hf Hf O Hf Hf O Hf Hf O O O O O O Hf O O O O O O O O O Hf Hf O O O Hf Hf O O O Hf O O O O Hf O Hf O O Hf Hf O Hf Hf Hf Hf O O O O O Hf O Hf O O O O O Hf O O O Hf O O Ge Rb Rb Rb O O O Rb Rb O Rb Ge O", "tags": "101011110001111000100001101100000001100111100011101010011100011000010001112212221112122122111221222121121112122221211122121121211122221121211122111111111111111", "positions_angstrom": [[0.925, 4.055, 12.123], [3.743, 7.962, 6.466], [9.904, 7.579, 13.378], [6.683, 7.696, 8.361], [9.366, 6.492, 12.396], [1.228, 7.805, 9.832], [6.413, 9.751, 12.268], [2.733, 5.65, 9.559], [7.82, 4.75, 7.519], [2.595, 2.684, 7.796], [5.491, 1.182, 6.633], [0.051, 0.184, 13.101], [2.46, 4.729, 12.326], [4.296, 1.223, 10.865], [6.054, 9.853, 10.687], [7.615, 5.301, 9.038], [2.109, 6.927, 8.776], [10.08, 1.79, 8.632], [6.116, 6.775, 10.75], [6.416, 6.373, 9.246], [4.412, 10.348, 8.595], [3.906, 3.559, 8.115], [4.159, 0.345, 7.058], [7.957, 10.207, 12.507], [6.085, 8.233, 12.851], [9.396, 4.462, 7.356], [4.358, 2.906, 12.897], [5.412, 0.35, 13.039], [6.806, 7.455, 6.75], [1.114, 6.364, 7.644], [6.284, 1.548, 9.129], [2.072, 2.208, 9.232], [2.573, 7.153, 5.614], [4.028, 4.717, 9.236], [5.128, 5.672, 8.583], [0.524, 3.537, 10.655], [10.09, 8.076, 9.9], [6.64, 1.864, 7.564], [7.368, 5.939, 6.494], [9.439, 1.491, 11.067], [1.264, 1.19, 12.618], [10.267, 5.094, 12.561], [9.426, 0.078, 11.811], [9.496, 8.738, 6.822], [3.752, 9.564, 6.166], [1.523, 3.654, 7.122], [4.196, 1.323, 12.459], [0.554, 2.013, 9.966], [4.526, 4.174, 10.682], [0.493, 5.216, 5.426], [4.996, 5.655, 12.804], [6.892, 3.44, 7.287], [0.988, 2.724, 13.096], [9.544, 8.254, 8.383], [1.056, 6.641, 6.052], [9.427, 6.874, 10.773], [9.867, 9.397, 10.796], [2.794, 0.77, 13.127], [3.296, 7.754, 8.031], [2.926, 1.389, 6.905], [8.011, 1.134, 7.166], [1.336, 0.962, 11.035], [4.065, 4.393, 12.216], [10.473, 7.84, 5.869], [5.292, 7.533, 6.134], [9.605, 1.288, 7.138], [10.063, 10.273, 6.756], [5.269, 0.478, 9.796], [0.107, 3.94, 6.418], [7.954, 8.522, 6.279], [10.096, 2.412, 6.03], [6.257, 6.662, 12.338], [2.921, 0.299, 19.836], [8.49, 9.235, 20.782], [1.903, 3.987, 22.757], [8.622, 0.486, 24.138], [6.978, 2.065, 19.032], [4.621, 7.492, 22.563], [3.376, 0.488, 24.148], [6.036, 2.238, 23.038], [0.951, 4.054, 19.181], [9.8, 4.071, 20.419], [1.824, 5.968, 19.207], [9.873, 3.99, 22.552], [0.526, 2.136, 20.832], [9.872, 0.489, 22.556], [4.672, 2.242, 24.514], [2.718, 7.716, 20.165], [4.621, 0.492, 22.56], [0.789, 5.738, 23.038], [9.08, 4.633, 18.498], [3.291, 9.156, 17.833], [5.731, 0.274, 18.495], [9.87, 7.49, 22.553], [1.902, 7.49, 22.758], [7.14, 5.615, 16.915], [9.92, 2.241, 24.512], [7.48, 9.239, 24.562], [7.479, 5.734, 24.567], [4.646, 7.339, 20.431], [6.036, 9.238, 23.04], [1.487, 5.661, 17.209], [9.274, 4.266, 15.679], [2.229, 2.239, 24.574], [9.637, 7.524, 20.443], [9.643, 0.51, 20.406], [8.541, 5.758, 20.624], [2.23, 9.239, 24.573], [8.173, 0.33, 18.865], [3.374, 7.489, 24.15], [7.151, 0.488, 22.747], [4.622, 3.996, 22.563], [1.901, 0.489, 22.76], [3.218, 2.993, 19.922], [0.789, 2.238, 23.042], [8.6, 2.414, 20.195], [7.042, 9.168, 19.351], [5.848, 7.452, 18.784], [9.921, 9.235, 24.513], [8.625, 7.485, 24.139], [4.772, 3.933, 20.442], [7.478, 2.236, 24.561], [0.093, 4.232, 17.184], [1.715, 9.214, 19.256], [0.788, 9.238, 23.041], [7.26, 5.794, 18.947], [7.152, 3.988, 22.748], [0.506, 9.268, 20.929], [5.858, 5.767, 20.922], [6.513, 3.848, 14.735], [7.148, 7.486, 22.754], [3.374, 3.988, 24.149], [9.92, 5.736, 24.51], [8.624, 3.986, 24.137], [0.597, 5.848, 20.888], [5.92, 2.274, 20.808], [4.671, 5.739, 24.524], [3.283, 1.529, 17.561], [2.228, 5.739, 24.569], [1.784, 2.044, 18.986], [3.768, 5.584, 19.439], [8.327, 7.646, 18.8], [4.673, 9.241, 24.519], [6.034, 5.736, 23.046], [7.74, 6.101, 12.684], [0.494, 7.592, 18.836], [3.977, 0.181, 18.396], [5.057, 1.821, 15.617], [9.502, 0.786, 16.218], [4.418, 6.33, 16.538], [6.182, 4.014, 18.94], [7.45, 2.581, 17.101], [0.816, 2.463, 17.186], [1.948, 8.133, 12.637], [7.658, 3.268, 12.268], [5.751, 9.041, 20.851], [9.415, 7.269, 16.125], [7.531, 4.085, 16.076], [0.436, 0.307, 18.83]]}, "structure_after_r2SCAN": {"cell_angstrom": [10.5, 10.5, 30.0], "elements": "Si Si O O Si O Si O Si Si O O O O O O Si O O Si O O Si O O O O O Si O O O O Si O O Si Si O O Si O Si Si O O Si Si O O O O O O Si O O O O O O O Si O O Si O Si Si O O Si O O O Hf Hf O Hf Hf O Hf Hf O O O O O O Hf O O O O O O O O O Hf Hf O O O Hf Hf O O O Hf O O O O Hf O Hf O O Hf Hf O Hf Hf Hf Hf O O O O O Hf O Hf O O O O O Hf O O O Hf O O Ge Rb Rb Rb O O O Rb Rb O Rb Ge O", "tags": "101011110001111000100001101100000001100111100011101010011100011000010001112212221112122122111221222121121112122221211122121121211122221121211122111111111111111", "positions_angstrom": [[0.978, 4.071, 12.124], [3.743, 7.962, 6.466], [9.922, 7.594, 13.387], [6.683, 7.696, 8.361], [9.406, 6.504, 12.398], [1.24, 7.813, 9.823], [6.448, 9.747, 12.243], [2.73, 5.645, 9.544], [7.82, 4.75, 7.519], [2.595, 2.684, 7.796], [5.491, 1.182, 6.633], [0.08, 0.19, 13.074], [2.513, 4.729, 12.331], [4.306, 1.218, 10.874], [6.062, 9.84, 10.665], [7.615, 5.301, 9.038], [2.109, 6.927, 8.776], [10.08, 1.79, 8.632], [6.134, 6.769, 10.752], [6.416, 6.373, 9.246], [4.412, 10.348, 8.595], [3.906, 3.559, 8.115], [4.159, 0.345, 7.058], [7.985, 10.236, 12.449], [6.156, 8.228, 12.829], [9.396, 4.462, 7.356], [4.406, 2.9, 12.901], [5.438, 0.322, 13.016], [6.806, 7.455, 6.75], [1.114, 6.364, 7.644], [6.284, 1.548, 9.129], [2.072, 2.208, 9.232], [2.573, 7.153, 5.614], [4.028, 4.717, 9.236], [5.128, 5.672, 8.583], [0.555, 3.552, 10.66], [10.108, 8.08, 9.899], [6.64, 1.864, 7.564], [7.368, 5.939, 6.494], [9.506, 1.494, 11.028], [1.304, 1.201, 12.624], [10.331, 5.124, 12.567], [9.469, 0.084, 11.791], [9.496, 8.738, 6.822], [3.752, 9.564, 6.166], [1.523, 3.654, 7.122], [4.232, 1.322, 12.474], [0.546, 2.011, 9.992], [4.536, 4.179, 10.674], [0.493, 5.216, 5.426], [5.079, 5.613, 12.819], [6.892, 3.44, 7.287], [1.02, 2.734, 13.085], [9.544, 8.254, 8.383], [1.056, 6.641, 6.052], [9.444, 6.884, 10.774], [9.893, 9.413, 10.765], [2.827, 0.772, 13.133], [3.296, 7.754, 8.031], [2.926, 1.389, 6.905], [8.011, 1.134, 7.166], [1.385, 0.979, 11.042], [4.115, 4.377, 12.223], [10.473, 7.84, 5.869], [5.292, 7.533, 6.134], [9.605, 1.288, 7.138], [10.063, 10.273, 6.756], [5.27, 0.478, 9.801], [0.107, 3.94, 6.418], [7.954, 8.522, 6.279], [10.096, 2.412, 6.03], [6.309, 6.648, 12.336], [3.171, -0.391, 19.878], [8.748, 8.566, 20.881], [2.175, 3.306, 22.855], [8.895, -0.196, 24.237], [7.22, 1.406, 19.134], [4.894, 6.81, 22.662], [3.648, -0.193, 24.246], [6.309, 1.556, 23.136], [1.2, 3.394, 19.253], [10.069, 3.392, 20.523], [2.078, 5.315, 19.29], [10.146, 3.309, 22.651], [0.775, 1.466, 20.922], [10.145, -0.192, 22.655], [4.944, 1.56, 24.613], [3.009, 7.09, 20.132], [4.894, -0.19, 22.659], [1.062, 5.057, 23.137], [9.317, 3.94, 18.606], [3.387, 8.608, 17.722], [5.958, -0.438, 18.519], [10.143, 6.808, 22.652], [2.174, 6.809, 22.856], [7.404, 5.008, 17.069], [10.192, 1.559, 24.611], [7.752, 8.558, 24.66], [7.752, 5.052, 24.666], [4.901, 6.663, 20.546], [6.309, 8.557, 23.139], [1.75, 4.993, 17.282], [9.495, 3.66, 15.768], [2.502, 1.557, 24.672], [9.898, 6.862, 20.555], [9.886, -0.155, 20.516], [8.817, 5.076, 20.747], [2.503, 8.557, 24.671], [8.4, -0.33, 18.986], [3.647, 6.807, 24.248], [7.424, -0.194, 22.845], [4.894, 3.314, 22.661], [2.174, -0.193, 22.858], [3.42, 2.323, 20.109], [1.062, 1.556, 23.14], [8.847, 1.754, 20.29], [7.28, 8.496, 19.462], [6.07, 6.791, 18.89], [10.194, 8.553, 24.611], [8.898, 6.803, 24.238], [5.005, 3.244, 20.553], [7.751, 1.554, 24.66], [0.334, 3.579, 17.278], [1.927, 8.566, 19.288], [1.061, 8.556, 23.14], [7.503, 5.118, 19.109], [7.424, 3.307, 22.846], [0.775, 8.591, 21.001], [6.135, 5.085, 21.002], [6.696, 3.355, 14.908], [7.421, 6.805, 22.853], [3.647, 3.306, 24.247], [10.193, 5.054, 24.608], [8.897, 3.304, 24.236], [0.88, 5.185, 20.972], [6.168, 1.589, 20.879], [4.944, 5.058, 24.623], [3.586, 0.978, 17.685], [2.501, 5.057, 24.667], [2.032, 1.398, 19.088], [4.004, 4.898, 19.59], [8.563, 6.959, 18.932], [4.946, 8.559, 24.617], [6.307, 5.054, 23.144], [7.789, 6.078, 12.671], [0.724, 6.923, 18.906], [4.199, -0.474, 18.416], [5.284, 1.282, 15.722], [9.715, 0.104, 16.414], [4.696, 5.605, 16.671], [6.395, 3.34, 19.021], [7.694, 1.939, 17.176], [1.058, 1.812, 17.256], [1.968, 8.218, 12.828], [7.928, 3.206, 12.587], [6.01, 8.362, 20.957], [9.638, 6.639, 16.277], [7.767, 3.482, 16.235], [0.657, -0.332, 18.912]]}, "run_times": ["melt and quench of 2 cells with the learned potential PET-MAD, 64 runs (159 atoms): 2,054 to 6,371 s each on 4 vCPUs (AMD EPYC, Intel Xeon).", "r²SCAN relaxation, 125 runs (159 atoms): 105 to 773 s each on 16 vCPUs (AMD EPYC, Intel Xeon).", "HSE06 single point, 4 runs (159 atoms): 440 to 1,208 s each on 16 vCPUs (AMD EPYC, Intel Xeon)."]}